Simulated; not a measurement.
{"series": "Pairs of an interstitial H with a defect on a site of Zn in zinc-blende ZnSe, at the charge 0", "what_changes": "the partner", "about": "These values are gathered from the members' own records, and the series may have further members that aren't given here. A pair of members is compared in the methods that have both. The methods disagree on it if two put it in opposite orders, each by more than any stated margin, and it's otherwise too close to tell if one is within that margin. Signs are counted likewise. A percentage is null where the mean size is within the margin. Agreement between methods doesn't show that they're right.", "quantities": [{"quantity": "the relaxation volume, in Å³", "methods_and_checks": ["Plane-wave PAW DFT, from supercells' stresses, with each method on its own lattice. Against measurements, and as a share of their mean size, HSE06 missed the volumes of 12 dopants in Si, Ge, GaAs and diamond by 20% on average, the pressure shifts of 16 levels in Si, Ge, GaAs and InP by 19%, and the traceless dipoles of 6 defects in Si and diamond by 26%, with every clear sign right. Most of those levels' shifts are largely the band's own. No other host was checked, and so no oxide or nitride."], "members": [{"member": "Al on a site of Zn", "HSE06": 1.0, "DD-r²SCAN": 1.7, "r²SCAN": 2.1}, {"member": "In on a site of Zn", "HSE06": 12.8, "DD-r²SCAN": 13.1, "r²SCAN": 13.7}, {"member": "Li on a site of Zn", "HSE06": 9.8, "DD-r²SCAN": 9.5, "r²SCAN": 9.3}], "agreement": {"margin": 0.7, "all methods": {"on_each_member's_sign": {"agree": 3, "disagree": 0}, "on_each_pair's_order": {"agree": 3, "disagree": 0}}, "DD-r²SCAN against HSE06": {"on_each_member's_sign": {"agree": 3, "disagree": 0}, "on_each_pair's_order": {"agree": 3, "disagree": 0}, "mean_difference": 0.233, "mean_absolute_difference_as_percent_of_the_mean_size": 5.5, "mean_absolute_difference_in_changes_between_members_as_percent_of_their_mean_size": 8.5}, "r²SCAN against HSE06": {"on_each_member's_sign": {"agree": 3, "disagree": 0}, "on_each_pair's_order": {"agree": 3, "disagree": 0}, "mean_difference": 0.5, "mean_absolute_difference_as_percent_of_the_mean_size": 10.6, "mean_absolute_difference_in_changes_between_members_as_percent_of_their_mean_size": 13.6}}}]}